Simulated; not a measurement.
{"formula": "Y2FeRuO7", "space_group": "Imma", "property": "plasma frequency and Fermi velocity", "method": {"name": "r²SCAN+U (U = 2.5 eV on Fe)", "program": "The DFT code and BoltzTraP2 26.3.1", "known_error": "In our tests on 28 metals, its plasma frequencies missed the measured ones by 13% in the median and were mostly too high, most of all in the magnets Fe and FeSn, at 1.7 and 2.6 times the measured."}, "notes": ["These figures depend on the U, and this method can leave a real Mott insulator metallic.", "These are the figures of the magnetic order that is given, and can change much with that order.", "The remaining notes are on the crystal's structure and ground state.", "r²SCAN+U can choose the wrong magnetic order, or give one to a crystal that really has none."], "caution": "Some of these results are doubtful; see the notes after them.", "structure": {"cell": {"a": 7.118, "b": 7.208, "c": 10.143}, "sites": [["Y", "4a", 0, 0, 0], ["Y", "4c", 0.25, 0.25, 0.25], ["Fe", "4d", 0.25, 0.25, 0.75], ["Ru", "4b", 0, 0, 0.5], ["O", "4e", 0, 0.25, 0.1264], ["O", "4e", 0, 0.25, 0.4199], ["O", "4e", 0, 0.25, 0.84], ["O", "16j", 0.2019, 0.0368, 0.625]], "relaxed_in": "r²SCAN+U (U = 2.5 eV on Fe)", "starting_structure": "a guess, made by putting other elements into another crystal's structure, and relaxing or resizing it with learned potentials"}, "values": {"plasma_frequency_eV": null, "rms_fermi_velocity_1e5_m_per_s": null, "resistivity_times_mean_free_path_1e-16_ohm_m2": null, "spin_polarisation_of_current_percent": null}, "ground_state": {"method": "r²SCAN+U", "program": "dft", "energy_above_hull_meV_per_atom": 0, "magnetic_order": "ferrimagnetic"}, "notes_on_the_results": {"notes": ["BoltzTraP2 interpolated the bands from 343 irreducible k-points. The sums over the Fermi surface are at 300 K, without spin–orbit coupling. The plasma frequency is Drude's, unscreened. All electrons are taken to have one mean free path λ, which isn't calculated. Correlations that make electrons heavier are left out. The figures below failed a check, so they are only a guide, and aren't given as values.", "The plasma frequency is 0.22 eV along b, 0.21 along a and 0.11 along c, with a root mean square of 0.19. The root-mean-square velocity is 1.58 × 10⁵ m/s.", "The resistivity times λ is 1800 × 10⁻¹⁶ Ω m² along b, 2000 along a and 5000 along c, with a harmonic mean of 2400. A product of over 999 isn't given as a value, since it is only rough, and the k-mesh's noise can make it far too low.", "The mean plasma frequency is 0.19 eV for the majority spin and 0.00 eV for the minority spin, which add in squares. In these sums the two spins have 0.01 and 0.00 states per eV and atom. With one relaxation time, the current's spin polarisation is 100%, in favour of the majority spin.", "With under 0.02 states per eV and atom at the Fermi level the sums are unsure, since the k-meshes may miss or misjudge such small pockets of carriers. The valence and conduction bands overlap by next to nothing, if at all, so the number of carriers depends strongly on the temperature.", "A plasma frequency under 0.2 eV may be mostly the k-mesh's noise.", "The remaining notes are on the crystal's structure and ground state.", "The crystal comes out as a metal with its U, which suits insulators: a U favours moments, and an order of charges or orbitals that would open a gap can be missed.", "The ground state leaves out spin–orbit coupling, which is strong on Ru, and can change or remove the moments, and with them the order and any gap."]}, "run_times": {"this_property": ["r²SCAN+U single point with band energies, 5 runs (22 atoms, 7×7×7 k-mesh, spin-polarised): from 27 s (bands at 125 k-points) to 1.7 min (bands at 343 k-points) on 16 vCPUs (AMD EPYC), summing to 4.9 min.", "BoltzTraP2, band interpolation and Boltzmann transport, 3 runs (22 atoms, 4 bands): from 3 s (58 irreducible k-points) to 4 s (343 irreducible k-points) on 4 vCPUs (AMD EPYC), summing to 10 s.", "Together these used 79 vCPU-minutes."]}}